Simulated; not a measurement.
{"molecule": "GeH3(iPr)", "what": "The cross section and rate for the ionisation of isopropylgermane by electrons, with its polarisability, in the gas", "formula": "C3H10Ge", "ligands": {"iPr": "isopropyl"}, "about": "Each species is calculated as one molecule in vacuum, in its lowest form found. Molecules are chosen to fill series, and some have never been made.", "series": ["The ions of MH3(iPr), in the gas", "The ions of Ge(iPr)X3, in the gas", "The ions of GeH3X, in the gas"], "method": {"structure": "The lowest form found of the neutral, a singlet, from starts that the learned potential OrbMol-v2 proposed. It was relaxed in ωB97X-D3(BJ), in PySCF.", "cross_section": "The binary-encounter-Bethe (BEB) model of Kim and Rudd (Phys. Rev. A 50, 3954), a formula with no fitted constant, on the binding and kinetic energies of Hartree–Fock orbitals from PySCF 2.15.1. Those are in def2-TZVP. The level with the largest share (98%) of the orbital that ωB97X-D3(BJ)'s ion lacks is moved to ωB97M-V's vertical ionisation energy, as is any that lies above that, and the others keep Hartree–Fock's energies, which are often too deep. The rates depend strongly on those levels, so they're rougher than the peak. It's the total over all the ions that a collision gives, but leaves out excitation followed by autoionisation. Orbitals of like energies are listed together. Atoms beyond Ne have that basis uncontracted, and SBKJC core potentials, after Huo and Kim (Chem. Phys. Lett. 319, 576). Ionisation from those cores is left out.", "on_G₀W₀'s_levels": "The same sum, on ωB97X-D3(BJ)'s orbitals in that basis, with their binding energies from PySCF's G₀W₀ (density-fitted, by analytic continuation), and with no level moved. Each estimates a band of the photoelectron spectrum, without spin–orbit coupling, though beyond about 20 eV a real band often breaks up into satellites. Levels that DFT puts deeper than 40 eV only keep DFT's energies, and are marked so. A level's make-up is Löwdin's, in the free atoms' orbitals.", "dipole_and_polarisability": "ωB97M-V without its VV10 term, in PySCF, with all electrons in x2c-TZVPPall and diffuse functions. The polarisability is the electronic part alone, from the dipole in small static fields."}, "checks_against_measurements": ["On 13 measured peak cross sections of main-group molecules (etchants, CO2 and halides of Si, Ga, Ge and Sn), BEB on Hartree–Fock's levels is off by a mean of 1.54 Å² (20.6%), and it misses the limits that were set beforehand (20% in values, 50% in their differences, and 85% of those with the right sign). Its mean signed error is -9.8%, and its largest is 3.71 Å². Its differences between related molecules are 38% off, and 10 of the 11 that are clearly not zero have the right sign. On those 13, BEB on G₀W₀'s levels is off by 22.7%, and misses the limits too. On 7 more (alcohols, oxides of nitrogen and C2H2), which are too few to judge, the two are off by 12.5% and 20.6%, or 16.1% and 19.5% with a rough value for SiMe4.", "The rates, and the cross sections away from the peak, aren't checked.", "On 240 measured photoelectron bands up to 20 eV, of 50 small closed-shell molecules with no metal (matched in order), G₀W₀ is off by a mean of 0.24 eV (1.6%) and at most 1.0 eV, which passes the limit of 3% that was set beforehand. On 58 measured first bands of closed shells, many with heavy atoms, G₀W₀ is off by a mean of 0.15 eV (1.3%) and at most 0.5 eV, which passes the limit of 3% that was set beforehand. Radicals' aren't checked.", "On 16 measured polarisabilities (of hydrides, halides, three metallocenes and OsO4), ωB97M-V is off by a mean of 0.31 Å³ (3.6%), which passes the limit of 6% that was set beforehand, as do its trends. It had no case like this one, so this counts as unchecked."], "vertical_ionisation_energy_eV": {"ωB97M-V": 10.02, "PBE0-D3(BJ)": 9.86, "r²SCAN-D4": 9.74, "B2GP-PLYP-D3(BJ)": 10.04, "CCSD(T)": 10.17}, "Hartree–Fock_orbitals_[binding_eV,kinetic_eV,electrons]": [[10.8, 26.4, 2, "moved to the ionisation energy"], [12.4, 16.4, 4], [13.2, 27.6, 2], [13.2, 32.1, 2], [14.6, 26.6, 2], [15.3, 27.0, 2], [15.9, 23.1, 2], [16.8, 24.4, 2], [19.4, 16.0, 2], [21.9, 28.3, 2], [25.3, 34.8, 2], [28.8, 33.8, 2], [305.4, 435.9, 6]], "BEB_cross_section_Å²": {"12 eV": 0.296, "15 eV": 1.56, "20 eV": 4.53, "30 eV": 8.83, "50 eV": 12.1, "70 eV": 12.6, "100 eV": 12.1, "200 eV": 9.3, "500 eV": 5.32, "1000 eV": 3.19}, "its_peak": {"eV": 69, "Å²": 12.6}, "BEB_rate_coefficient_for_Maxwellian_electrons_m³_per_s": {"kT = 2 eV": {"value": 2.4e-16, "with_the_methods'_highest_and_lowest_ionisation_energies": [2.3e-16, 2.6e-16]}, "kT = 3 eV": {"value": 2.2e-15, "with_the_methods'_highest_and_lowest_ionisation_energies": [2.1e-15, 2.3e-15]}, "kT = 5 eV": {"value": 1.6e-14, "with_the_methods'_highest_and_lowest_ionisation_energies": [1.6e-14, 1.6e-14]}, "kT = 10 eV": {"value": 8.7e-14, "with_the_methods'_highest_and_lowest_ionisation_energies": [8.6e-14, 8.8e-14]}}, "on_G₀W₀'s_levels": {"G₀W₀_levels_[binding_eV,kinetic_eV,electrons,make-up]": [[10.3, 26.9, 2, "50% C 2p, 26% H 1s"], [11.9, 17.9, 4, "55% H 1s, 31% Ge 4p"], [12.5, 26.6, 2, "47% C 2p, 41% H 1s"], [12.5, 32.2, 2, "67% C 2p, 28% H 1s"], [13.9, 27.2, 2, "59% C 2p, 38% H 1s"], [14.4, 27.4, 2, "67% C 2p, 27% H 1s"], [15.0, 23.5, 2, "56% C 2p, 33% H 1s"], [15.7, 24.9, 2, "65% C 2p, 27% H 1s"], [17.9, 19.5, 2, "36% H 1s, 26% Ge 4s"], [19.7, 25.7, 2, "30% H 1s, 25% C 2s"], [22.5, 35.7, 2, "49% C 2s, 34% H 1s"], [24.9, 34.3, 2, "62% C 2s, 23% H 1s"], [279.5, 435.5, 6, "99% C 1s", "DFT's"]], "BEB_cross_section_Å²": {"12 eV": 0.257, "15 eV": 1.87, "20 eV": 5.22, "30 eV": 9.9, "50 eV": 13.3, "70 eV": 13.7, "100 eV": 13.0, "200 eV": 9.99, "500 eV": 5.69, "1000 eV": 3.41}, "its_peak": {"eV": 67, "Å²": 13.7}, "BEB_rate_coefficient_for_Maxwellian_electrons_m³_per_s": {"kT = 2 eV": 2.7e-16, "kT = 3 eV": 2.5e-15, "kT = 5 eV": 1.8e-14, "kT = 10 eV": 9.7e-14}, "agreement": "Its first level, at 10.33 eV, is 3% above ωB97M-V's vertical ionisation energy. Its peak is 9% above that on Hartree–Fock's levels, and its rate at kT = 3 eV is 14% above theirs."}, "in_ωB97M-V": {"dipole_moment_D": 0.86, "mean_polarisability_Å³": 10.8}, "atoms_in_ωB97X-D3(BJ)_Å": "Ge 0.000 0.000 0.000; H 1.228 0.707 0.608; H -0.330 0.663 -1.351; H 0.358 -1.478 -0.247; C -1.193 -0.550 2.560; C -1.513 0.151 1.236; C -1.889 1.621 1.443; H -2.047 -0.491 3.256; H -0.954 -1.616 2.413; H -0.329 -0.080 3.059; H -2.359 -0.369 0.753; H -1.054 2.184 1.894; H -2.151 2.116 0.495; H -2.754 1.717 2.122", "run_times": ["ωB97X-D3(BJ) relaxations of a neutral species, with its vibrations, and its single points in four functionals and with spin–orbit coupling, and its ions at that structure, its Hartree–Fock orbitals and its dipole in small fields, in PySCF (14 atoms): 741 s on 4 vCPUs (Intel Xeon).", "ωB97X-D3(BJ) single points of a neutral and its cation, with the neutral's Hartree–Fock orbitals and G0W0 levels, in PySCF (14 atoms): 57 s on 4 vCPUs (Intel Xeon)."]}